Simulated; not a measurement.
{"formula": "MnGeS4", "space_group": "C2/m", "property": "refractive index and optical absorption", "method": {"name": "r²SCAN+rVV10 by independent particles, moved to HSE06's gap, without excitons, local fields, phonons or spin–orbit coupling", "program": "dft", "known_error": "We have no test on magnets, and in our tests on 54 other crystals with direct gaps over 1.2 eV, it missed the refractive index measured below the gap by 3% on average."}, "notes": ["In a magnet one shift for all transitions is crude, and those within an ion's own shell, which colour many such crystals, are missing. Local fields would lower the index and the absorption most for light polarised perpendicular to its layers. In our tests on four layered semiconductors, that index less the one within the layers was 0.2 to 0.6 too high, so a large birefringence may be half the real one, and a small one many times too small or of the wrong sign.", "HSE06 can hold up moments and open a false gap in a compound that is really a metal, as many with one d electron or a mixed valence are.", "The onsets share the error of HSE06's gap. In our tests on 44 magnetic insulators of 3d metals, HSE06 missed the measured gap, mostly an edge of absorption, by 0.7 eV on average, and was usually too wide.", "The remaining notes are on the crystal's structure and ground state.", "Without a U, the gap in r²SCAN+rVV10 of a compound with moments on an open d shell can be several times too narrow.", "r²SCAN+rVV10 can choose the wrong magnetic order, or give one to a crystal that really has none."], "values": {"refractive_index_at_long_wavelengths": 3.32, "electronic_permittivity": 11.0, "refractive_index_at_589_nm": 4.21, "refractive_index_at_589_nm_by_polarisation": {"at 7° from a": 3.45, "nearly perpendicular to the ab plane": 4.26, "along b": 4.82}, "birefringence_at_long_wavelengths": 0.561, "birefringence_at_589_nm": 1.37, "abbe_number": null, "onset_of_direct_absorption_at_1_per_μm_eV": 1.61, "onset_above_band_gap_eV": 0.68, "onset_of_direct_absorption_at_10_per_μm_eV": 1.77, "direct_absorption_at_589_nm_per_μm": 27, "efficiency_of_an_ideal_solar_cell_0.5_μm_thick_by_direct_absorption_percent": 15.3}, "structure": {"cell": {"a": 12.874, "b": 3.387, "c": 5.877, "beta": 116.56}, "sites": [["Mn", "2a", 0, 0, 0], ["Ge", "2d", 0, 0.5, 0.5], ["S", "4i", 0.1171, 0, 0.4422], ["S", "4i", 0.3849, 0, 0.0488]], "relaxed_in": "r²SCAN+rVV10", "starting_structure": "a calculated one from the Alexandria database"}, "ground_state": {"method": "r²SCAN+rVV10", "program": "dft", "energy_above_hull_meV_per_atom": 58, "magnetic_order": "antiferromagnetic"}, "notes_on_the_results": {"notes": ["Every transition is moved up by 0.49 eV, which makes the least direct gap 1.37 eV, as in HSE06. The band gap in HSE06 is 0.92 eV, and without phonons nothing is absorbed between the two.", "The transition across r²SCAN+rVV10's least direct gap is weak: its Kane energy 2|p|²/m is 0.11 eV, as a mean over polarisations. The first transition at that point whose mean Kane energy is 1 eV or more lies 0.47 eV higher.", "The polarisations' onsets lie close together: their spread, from where one reaches 1 per μm to where all do, is 0.07 eV.", "Up to 8 eV, the mean ε₂, smoothed by 0.1 eV, has peaks of 12 at 2.3 eV, 11 at 3.8 eV and 9.3 at 6.9 eV.", "Light of 589 nm lies above the direct gap, so the index there is the real part of a complex one, which we haven't tested and which can change fast with the wavelength. The mean index doesn't rise from 656 nm to 486, where it is 4.39 and 3.49, so it has no Abbe number.", "Sunlight (AM1.5G) offers 52.0 mA/cm² above the band gap of 0.92 eV, of which a film 500 nm thick on a mirror, with no reflection at its front, absorbs 26.9 by direct transitions. With only the radiative loss of a perfect absorber with that gap, a film's efficiency would be 15.3%. With so indirect a gap a real film also absorbs with a phonon's help, as silicon does, and could be far more efficient."]}, "run_times": {"this_property": ["HSE06 single point with band energies, 2 runs (12 atoms, 36 k-points, bands at 8 k-points, spin-polarised): 27 to 28 s each on 16 vCPUs (AMD EPYC).", "PBEsol+U single point, 6 runs (12 atoms, 24 k-points, spin-polarised): 5 to 14 s each on 4 vCPUs (AMD EPYC), summing to 50 s.", "PBEsol+U search for the lowest filling of the orbitals (12 atoms, 24 k-points, spin-polarised, light settings): 12 s on 4 vCPUs (AMD EPYC).", "r²SCAN+rVV10 single point with independent-particle optics (12 atoms, 480 k-points, 240-point k-mesh for the optics, 109 bands, k·p interpolation between the k-points, spin-polarised): 48 s on 16 vCPUs (AMD EPYC).", "r²SCAN+rVV10 single point with independent-particle optics (12 atoms, 480 k-points, 1 k-point for the optics, 28 empty bands, spin-polarised): 35 s on 16 vCPUs (AMD EPYC).", "Together these used 41 vCPU-minutes."]}}